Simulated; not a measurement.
{"formula": "Mg3Au4Zn7", "space_group": "C2/m", "property": "optical response and colour of a metal", "method": {"name": "r²SCAN", "program": "dft", "known_error": "In our tests on 21 metals, its reflectance near 633 nm missed the measured one by 4 percentage points in the median, but by 19 to 28 in copper, TiN and AuAl₂, and in an earlier test by 38 in VN."}, "notes": ["The spectrum is that of independent particles, without local fields or spin–orbit coupling. The free electrons' damping isn't calculated, but taken as 0.1 eV. The transitions between bands are smeared by 0.1 eV, and their lifetimes, which would smooth peaks and dips, are left out.", "A reflectance is a flat surface's at normal incidence, and the colour is that of its mirror reflection in daylight. They and ε are means over polarisations. The film is free-standing and has that mean ε, and the sunlight is AM1.5G. The sphere is far smaller than the wavelength, and a value for a range is a mean over photon energy.", "r²SCAN puts the filled d bands of Au too high, so any transitions from them begin too low, in a true metal by some tenths of an eV.", "The lowest plasmon is taken as the first energy at which ε₁ rises through zero with an ε₂ under 2, or under 5 if that zero is sharp. The strongest peak of energy loss can lie far higher. Over 8 eV ε₁ often grazes zero, so the plasmon can be many eV wide, and another zero could have counted. Its energy hasn't been tested against measurement."], "structure": {"cell": {"a": 13.242, "b": 4.189, "c": 10.407, "beta": 127.46}, "sites": [["Mg", "2a", 0, 0, 0], ["Mg", "4i", 0.2916, 0, 0.244], ["Au", "4i", 0.0809, 0, 0.8031], ["Au", "4i", 0.3517, 0, 0.767], ["Zn", "2c", 0, 0, 0.5], ["Zn", "4i", 0.1828, 0, 0.4206], ["Zn", "4i", 0.3391, 0, 0.006], ["Zn", "4i", 0.449, 0, 0.6015]], "relaxed_in": "r²SCAN", "starting_structure": "a calculated one from the Alexandria database"}, "values": {"unscreened_plasma_energy_of_free_electrons_eV": 6.15, "least_unscreened_plasma_energy_over_polarisations_eV": 5.24, "polarisation_of_plasmon_and_onset": "in the direction in which the crystal conducts best", "lowest_plasmon_eV": 12.31, "interband_onset_eV": null, "reflectance_percent": {"450 nm": 69, "550 nm": 70, "633 nm": 73, "650 nm": 73}, "permittivity_at_633_nm": {"ε1": -17, "ε2": 22}, "interband_ε2": {"0.5 eV": 95, "0.75 eV": 63, "1 eV": 50, "1.25 eV": 39, "1.5 eV": 33, "2 eV": 20, "3 eV": 11, "5 eV": 3.4}, "plasmonic_quality_−ε1/ε2_at_633_nm": 0.8, "colour_CIELAB": {"L*": 87, "a*": 1, "b*": 1, "C*": 1}, "sunlight_absorbed_by_an_opaque_piece_percent": 25, "daylight_through_a_10_nm_film_percent": 19, "width_of_hyperbolic_range_eV": 0.0, "absorption_of_a_small_sphere_in_water_um2_per_um3": {"400 to 700 nm": 12, "700 to 1350 nm": 2.8}, "mean_interband_ε2_from_800_to_2500_nm": 53}, "ground_state": {"method": "r²SCAN", "program": "dft", "energy_above_hull_meV_per_atom": 24, "magnetic_order": "none"}, "notes_on_the_results": {"notes": ["The free electrons' plasma energy is 6.15 eV (6.8 along b, 6.3 nearly perpendicular to the ab plane and 5.2 at 4° from a). The plasmon is given for light polarised in the direction in which the crystal conducts best. With the transitions between bands, the lowest plasmon lies at 12.31 eV, where that polarisation's ε₁ rises through zero and ε₂, with the free electrons' part, is 1.3.", "For light polarised in the direction in which the crystal conducts best, the ε₂ of the transitions between bands is already over 1 at 0.3 eV, the lowest energy that is looked at, so no onset is given. A clear window, in which it stays under 1 just above the plasmon, is looked for only where the plasmon lies under 5 eV.", "At 633 nm, depending on the polarisation, the reflectance runs from 67 to 77%, a contrast of 10 points.", "The absorption of a small sphere of it in water has no strong, clear peak between 0.5 and 5 eV, but rises to 157 μm² per μm³ by 5 eV. The sphere's plasmon needs ε₁ near −3.5 and a small ε₂."]}, "run_times": {"this_property": ["r²SCAN single point with independent-particle optics (14 atoms, 288 k-points, 144-point k-mesh for the optics, 166 bands, k·p interpolation between the k-points): 62 s on 16 vCPUs (AMD EPYC)."]}}